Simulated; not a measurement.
{"formula": "PuBr2Cl4", "space_group": "C2/m", "property": "effective masses", "method": {"name": "r²SCAN+rVV10 without spin–orbit coupling or phonons, as the bare bands' conductivity masses, averaged over each edge's carriers at 300 K", "program": "The DFT code and BoltzTraP2 26.3.1", "known_error": "We have no test on magnets or on bands as narrow as its electrons', whose masses depend strongly on the functional, and whose real carriers often hop as small polarons."}, "notes": ["A carrier's mass is the harmonic mean over directions.", "The distance to the next band is the least at one k-point, among the states within 0.1 eV of the edge.", "A density-of-states mass is that of one band with both spins which would hold as many carriers.", "The moments are held in their order, which a real crystal may have lost at 300 K. Another order, even of nearly the same energy, can halve or double a heavy mass.", "Values are capped at 50 mₑ. A heavier mass is only rough, and the interpolation's noise can make it far too light.", "In reality an actinide's 5f bands are much changed by spin–orbit coupling and by correlation, which are left out, so the figures for any edge that is made of them are only a rough guide.", "Coordinates of k are in the reciprocal axes of the conventional cell.", "The remaining notes are on the crystal's structure and ground state.", "A partly filled 5f shell has several states in r²SCAN, and a calculation can end in one that is up to 0.1 eV per atom above the lowest, with another gap and another ranking of the magnetic orders.", "r²SCAN puts the filled 5f levels of plutonium too high and the empty ones too low, so the real gap may be much wider than r²SCAN's, as it was by 1.5 to 2 eV in our tests of three dioxides.", "With spin–orbit coupling a gap in r²SCAN+rVV10 is usually too narrow, so it needn't be nearer the real one than the gap without.", "r²SCAN+rVV10 can choose the wrong magnetic order, or give one to a crystal that really has none."], "caution": "Some of these results are doubtful; see the notes after them.", "structure": {"cell": {"a": 11.49, "b": 4.153, "c": 10.41, "beta": 120.34}, "sites": [["Pu", "2a", 0, 0, 0], ["Br", "4i", 0.0545, 0, 0.4319], ["Cl", "4i", 0.2026, 0, 0.2562], ["Cl", "4i", 0.3982, 0, 0.0751]], "relaxed_in": "r²SCAN+rVV10", "starting_structure": "a calculated one from the Alexandria database"}, "values": {"electron_mass_mₑ": 9.9, "electron_masses_by_direction_mₑ": {"along b": 5.4, "at 15° from the normal to the ab plane": 11, "at 15° from a": 37}, "electron_density_of_states_mass_mₑ": 13, "effective_density_of_conduction_states_at_300_K_per_cm3": 1.1e+21, "conduction_bottom_at": "zone-boundary point k = (0.5, 0.5, 0)", "distance_to_the_next_conduction_band_of_its_spin_eV": 0.0, "distance_to_the_conduction_bottom_of_the_other_spin_eV": 1.22, "hole_mass_mₑ": 2.9, "hole_masses_by_direction_mₑ": {"along b": 1.0, "along a": 18, "normal to the ab plane": "over 50"}, "hole_density_of_states_mass_mₑ": 4.6, "effective_density_of_valence_states_at_300_K_per_cm3": 2.5e+20, "valence_top_at": "zone-boundary point k = (1, 0, −0.5)", "distance_to_the_next_valence_band_of_its_spin_eV": 0.27, "distance_to_the_valence_top_of_the_other_spin_eV": 0.03}, "ground_state": {"method": "r²SCAN+rVV10", "program": "dft", "energy_above_hull_meV_per_atom": 74, "magnetic_order": "ferromagnetic", "kind_of_order_is_decided_in_this_method": false}, "notes_on_the_results": {"notes": ["Spin–orbit coupling, which is left out, takes much of r²SCAN+rVV10's gap, so the real masses may be far from these, and even several times lighter.", "Holes, whose edge lies at the zone-boundary point k = (1, 0, −0.5): 1.02 mₑ along b, 18.4 along a and 520 normal to the ab plane, with a harmonic mean of 2.89. Their density-of-states mass, that of one band with both spins which would hold as many carriers as all their valleys do, is 4.63 mₑ. At the edge's own wavevector, the next band of its spin lies 0.36 eV lower. Among the states within 0.1 eV of the edge, that vertical distance falls to about 0.27 eV. The other spin's edge lies about 0.03 eV lower.", "HSE06 puts the conduction bottom near k = (0, 0.44, 0), so the electrons' masses may differ from these.", "The gap of these bands, 0.16 eV, is well under HSE06's, 0.88, so their edges may be other states than the real ones, or have other shapes.", "The remaining notes are on the crystal's structure and ground state.", "The crystal's relaxation moved far from the starting structure.", "The ground state's moments on plutonium are the spins alone, without the orbital moments that spin–orbit coupling brings. The real moments on plutonium, and their order, may be quite different, or they may vanish.", "The magnetic order is undecided, since the lowest states are too close to rank with confidence."]}, "run_times": {"this_property": ["r²SCAN+rVV10 single point with band energies, 6 runs (7 atoms, 240 k-points, spin-polarised): from 25 s (bands at 1 k-point) to 62 s (bands at 320 k-points) on 16 vCPUs, summing to 4.7 min.", "BoltzTraP2, band interpolation and Boltzmann transport (7 atoms, 7 bands, 578 irreducible k-points): 10 s on 4 vCPUs (AMD EPYC).", "Together these used 75 vCPU-minutes."]}}